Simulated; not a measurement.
{"subject": "Diffusion of B as an interstitial along the coincidence interface of RuAl(110) with O-terminated α-quartz SiO2(0001)", "series": ["Interstitials diffusing along the coincidence interface of RuAl(110) with O-terminated α-quartz SiO2(0001), in which the moving element changes", "Diffusion of B as an interstitial along interfaces of RuAl (CsCl type), in which the liner or cap changes"], "method": "Plane-wave PAW r²SCAN, at a cutoff of 540 eV, with no spin–orbit coupling, zero-point energy, tunnelling or entropy. The periodic cell has 234 sites and one defect, 8.4 Å from its images. Its size is fixed, as are the atoms at its second interface, 13.8 Å away through the RuAl and 10.7 Å on the other side. The perfect crystal's cell has 128 sites, and meshes that are about as dense. A learned potential proposed the defect's forms and the hops between them, some of several atoms at once, from 4.5 Å into the RuAl, where heights are negative, to 1.0 Å beyond the interface. The guest wasn't tried on the sites of the SiO2 or inside that, where it may lie lower. An optimiser of ours then relaxed on r²SCAN's forces the forms that might be lowest, and the forms and saddles of the lowest routes, aiming at 0.03 eV/Å, on 3 k-points and with a Gaussian smearing of 0.25 eV. Those runs had no spin. For some lesser hop it found only a path that stays under the route's top, and no saddle. Hops in which atoms pass from site to site in a ring round the cell, or that take an antisite about half its width from the rest of the defect, were left out. Each relaxed hop was traced from end to end, in steps that move no atom by more than about 1 Å, so a short one may have no points but its ends and its top. No frequencies were calculated. Each energy is a single point on 19 k-points, with a search for lower electronic states, extrapolated from a smearing of 0.15 eV. There the program solves a few k-points and interpolates to the rest, and the search's trials take a coarser mesh. The other methods are such single points on r²SCAN's deciding structures, on 19 k-points, scaled to their own volume of RuAl: PBEsol (510 eV, lengths × 0.9975) and RPBE (510 eV, lengths × 1.0131). Lengths, charges and moments are r²SCAN's. A route is a chain of hops that carries B on without end, at least partly along the named direction, and its migration barrier is its highest point over that defect's lowest form. Each migration barrier counts from the lowest state in its own cell, so where the interface binds the mover it can have a higher one than the crystal and still carry more.", "known_errors": "In random cases without a gap, a second search, twice as hard and on another potential, changed the easiest direction's value by 0.03 eV on average (2% of the mean value), and by over 0.1 eV in 4 of 32, and the other direction's by 0.02 eV on average (1% of the mean value), and by over 0.1 eV in 3 of 32. In tests, mostly of metals' grain boundaries, a new search in a cell of about twice the area changed the easiest direction's value by 0.15 eV on average (8% of the mean value), and by over 0.1 eV in 7 of 12, and the other direction's by 0.13 eV on average (6% of the mean value), and by over 0.1 eV in 3 of 11. One ordered boundary or interface at 0 K isn't a real one, which is more disordered and has many routes.", "lab_check": "This sort missed its lab check, of activation energies along wires' interfaces. Differences between liners or caps were off by 0.39 eV, or 128% of their measured size. Real liners and caps are often amorphous, and ours are crystals.", "clean_interface": {"method": "r²SCAN", "surface_cells_of_wire_and_partner": [10, 6], "angle_between_their_shortest_lattice_vectors_deg": 0.0, "wire_strain_percent": 0, "partner_principal_strains_percent": [1.1, -1.0], "wire_thickness_A": 13.8, "partner_thickness_A": 10.7, "wire_atoms_in_a_full_layer": 20, "wire_atoms_added_at_the_interface": 12, "wires_outer_layers": [{"atoms": 12, "spacing_from_the_partners_first_layer_A": 1.12}], "pairs_across_the_interface": {"Al-O": {"shortest_A": 1.73, "within_2.24_A": {"pairs_per_nm2": 15.1, "mean_A": 1.89}}, "Al-Si": {"shortest_A": 2.64, "within_2.78_A": {"pairs_per_nm2": 0.8, "mean_A": 2.64}}, "Ru-O": {"shortest_A": 2.17, "within_2.54_A": {"pairs_per_nm2": 1.6, "mean_A": 2.18}}, "Ru-Si": {"shortest_A": 3.04, "within_3.08_A": {"pairs_per_nm2": 0.8, "mean_A": 3.04}}}, "work_of_separation_J_m2": 6.27, "parted_face": "The faces keep the interface's own arrangement or number of atoms, so they aren't both perfect.", "work_of_adhesion_against_a_perfect_face_J_m2": 5.44, "work_of_parting_one_layer_within_the_wire_J_m2": 3.55, "bonds_that_the_partners_bare_face_formed_A": {"O-O": [1.61, 1.61, 1.61, 1.61, 1.61, 1.62]}, "doubts": ["Some of these results are doubtful; see the notes after them."], "found_by": "learned potentials' searches over translations and the number of the wire's formula units, with the lowest forms relaxed in r²SCAN. The orientation and termination were chosen, and the interface was kept sharp.", "antisites": "The clean interface already has Ru on sites of the crystal's Al (2.4 to 2.6 Å from the plane). Sites here are named by their atoms in the clean cell. So a guest or vacancy in such an atom's place is really on the other sublattice, and its binding includes that antisite's removal, while the other element in its place restores the crystal's order.", "notes_on_the_results": {"doubts": ["It has an electronic state 0.10 eV a cell below the one in which it was relaxed."]}}, "doubts": ["Some of these results are doubtful; see the notes after them."], "in_the_perfect_crystal": [{"defect": "B as an interstitial", "searched": {"PET-MAD": {"starts": 23, "forms": 2, "paths": 13}, "r²SCAN": {"forms": 1, "paths": 1, "further_tops_looked_at": 1}}, "forms": [{"form": "A", "B": {"neighbours_A": {"Al": [1.97, 1.97], "Ru": [2.04, 2.04, 2.04, 2.04]}, "next_atom_beyond_those_A": 3.35, "Voronoi_volume_A3": 8.2, "Bader_charge_e": -1.06}, "over_the_lowest_form_eV": {"r²SCAN": 0.0}}], "main_hops": [{"hop": 1, "between_forms": ["A", "A"], "atoms_that_move_A": [["B", 2.11]], "B_at_the_top": {"neighbours_A": {"Ru": [1.83, 2.1, 2.36, 2.37], "Al": [1.92, 2.43, 2.43]}, "next_atom_beyond_those_A": 2.8, "Voronoi_volume_A3": 9.4, "Bader_charge_e": -0.55}, "top_over_its_two_ends_eV": {"r²SCAN": [1.38, 1.38]}, "top_over_the_lowest_form_eV": {"r²SCAN": 1.38}}], "lowest_route_in_any_direction": {"hops_in_a_repeat": 2, "repeat_A": 2.98, "highest_hop": 1, "migration_barrier_eV": {"r²SCAN": 1.38, "PBEsol": 1.37, "RPBE": 1.3}}}], "at_the_interface": [{"defect": "B as an interstitial", "searched": {"PET-MAD": {"starts": 224, "paths": 629}, "r²SCAN": {"paths": 32, "further_tops_looked_at": 43}}, "main_hops": [{"hop": 1, "between_forms": ["H", "D"], "atoms_that_move_A": [["B", 2.35], ["O", 0.95], ["Ru", 0.92], ["Al", 0.9]], "B_at_the_top": {"height_A": -2.11, "neighbours_A": {"Ru": [1.96, 1.96, 2.13, 2.25, 2.3], "Al": [2.16]}, "next_atom_beyond_those_A": 2.55, "Voronoi_volume_A3": 9.6, "Bader_charge_e": -0.5, "moment_muB": 0.01}, "top_over_its_two_ends_eV": {"r²SCAN": [0.83, 1.13]}, "top_over_the_lowest_form_eV": {"r²SCAN": 1.67}}, {"hop": 2, "between_forms": ["M", "E"], "atoms_that_move_A": [["B", 2.09], ["Ru", 1.11]], "B_at_the_top": {"height_A": -3.34, "neighbours_A": {"Ru": [1.98, 2.04, 2.11, 2.13, 2.37], "Al": [2.26]}, "next_atom_beyond_those_A": 2.95, "Voronoi_volume_A3": 9.9, "Bader_charge_e": -0.11, "moment_muB": -0.0}, "top_over_its_two_ends_eV": {"r²SCAN": [0.38, 1.14]}, "top_over_the_lowest_form_eV": {"r²SCAN": 1.7}}, {"hop": 3, "between_forms": ["L", "G"], "atoms_that_move_A": [["Al", 2.34], ["B", 0.92], ["O", 0.85]], "B_at_the_top": {"height_A": -1.18, "neighbours_A": {"O": [1.46]}, "next_atom_beyond_those_A": 1.96, "Voronoi_volume_A3": 11.0, "moment_muB": 0.01}, "top_over_its_two_ends_eV": {"r²SCAN": [0.53, 1.0]}, "top_over_the_lowest_form_eV": {"r²SCAN": 1.78}}, {"hop": 4, "between_forms": ["H", "J"], "atoms_that_move_A": [["B", 2.2], ["Ru", 1.27], ["Al", 1.03]], "B_at_the_top": {"height_A": -1.47, "neighbours_A": {"Ru": [1.92, 1.92, 1.95], "Al": [2.15]}, "next_atom_beyond_those_A": 2.52, "Voronoi_volume_A3": 10.5, "Bader_charge_e": -0.17, "moment_muB": -0.0}, "top_over_its_two_ends_eV": {"r²SCAN": [1.01, 0.83]}, "top_over_the_lowest_form_eV": {"r²SCAN": 1.85}}, {"hop": 5, "between_forms": ["N", "O"], "atoms_that_move_A": [["B", 1.84]], "B_at_the_top": {"height_A": -1.38, "neighbours_A": {"Ru": [1.93, 1.98, 2.12], "Al": [2.29, 2.33]}, "next_atom_beyond_those_A": 2.48, "Voronoi_volume_A3": 10.9, "Bader_charge_e": -0.34, "moment_muB": 0.0}, "top_over_its_two_ends_eV": {"r²SCAN": [0.5, 0.22]}, "top_over_the_lowest_form_eV": {"r²SCAN": 1.89}}, {"hop": 6, "between_forms": ["C", "O"], "atoms_that_move_A": [["B", 2.47]], "B_at_the_top": {"height_A": -1.17, "neighbours_A": {"Ru": [1.9, 2.14, 2.4], "Al": [2.06, 2.53], "O": [2.08]}, "next_atom_beyond_those_A": 3.2, "Voronoi_volume_A3": 12.1, "Bader_charge_e": -0.27, "moment_muB": -0.02}, "top_over_its_two_ends_eV": {"r²SCAN": [1.48, 0.26]}, "top_over_the_lowest_form_eV": {"r²SCAN": 1.93}}, {"hop": 7, "between_forms": ["I", "K"], "atoms_that_move_A": [["B", 2.92], ["Al", 1.01]], "B_at_the_top": {"height_A": -1.42, "neighbours_A": {"Ru": [1.88, 2.0, 2.14], "Al": [2.12], "O": [2.21]}, "next_atom_beyond_those_A": 3.18, "Voronoi_volume_A3": 12.6, "Bader_charge_e": -0.1, "moment_muB": 0.0}, "top_over_its_two_ends_eV": {"r²SCAN": [1.01, 0.97]}, "top_over_the_lowest_form_eV": {"r²SCAN": 2.0}}, {"hop": 8, "between_forms": ["P", "F"], "atoms_that_move_A": [["B", 2.57], ["O", 1.07], ["O", 1.02], ["Al", 0.97]], "B_at_the_top": {"height_A": -1.14, "neighbours_A": {"O": [1.42]}, "next_atom_beyond_those_A": 1.94, "Voronoi_volume_A3": 11.4, "Bader_charge_e": 0.21, "moment_muB": -0.0}, "top_over_its_two_ends_eV": {"r²SCAN": [0.24, 1.45]}, "top_over_the_lowest_form_eV": {"r²SCAN": 2.09}}], "lowest_route_along_[001]": {"hops_in_a_repeat": 11, "repeat_A": {"[001]": 14.91, "[1-10]": 8.44}, "highest_hop": 8, "migration_barrier_eV": {"r²SCAN": 2.09, "PBEsol": 1.84, "RPBE": 1.66}}, "lowest_route_along_[1-10]": {"hops_in_a_repeat": 18, "repeat_A": {"[001]": 0.0, "[1-10]": 8.44}, "highest_hop": 4, "migration_barrier_eV": {"r²SCAN": 1.85, "PBEsol": 1.63, "RPBE": 1.54}}}], "result": {"in the perfect crystal": {"migration_barrier_eV": {"r²SCAN": 1.38, "PBEsol": 1.37, "RPBE": 1.3}}, "along [001]": {"migration_barrier_eV": {"r²SCAN": 2.09, "PBEsol": 1.84, "RPBE": 1.66}}, "along [1-10]": {"migration_barrier_eV": {"r²SCAN": 1.85, "PBEsol": 1.63, "RPBE": 1.54}}, "segregation_energy_eV_negative_if_bound": {"r²SCAN": -1.47, "PBEsol": -1.24, "RPBE": -1.14}, "easiest_top_over_the_lowest_state_in_the_perfect_crystal_eV": {"r²SCAN": 0.38, "PBEsol": 0.39, "RPBE": 0.4}, "with_the_segregation_energy_counted": {"about": "That difference plus the segregation energy is the change in the activation energy of the flux that this defect carries, while it's dilute and in equilibrium with the perfect crystal. A strongly bound one soon fills its sites, and then gains less. Another defect may carry more."}, "log10_rates": {"about": "The common logarithm of (kT/h) exp(−E/kT), per second, with that migration barrier as E. The prefactor is assumed, and entropies and correlation are left out, so it may be off by a few powers of ten. It's for a defect that is already there.", "at_100_C": {"perfect crystal": {"r²SCAN": -5.7, "PBEsol": -5.6, "RPBE": -4.7, "spread": 1.0}}, "at_400_C": {"perfect crystal": {"r²SCAN": 2.8, "PBEsol": 2.9, "RPBE": 3.4, "spread": 0.6}}}}, "structures": {"of": "B as an interstitial, at the interface, relaxed in r²SCAN", "cell_A": [[0.0, 8.4365, 0.0], [-14.9137, 0.0, 0.0], [-0.4803, -0.4658, 24.4985]], "interface_at_z_A": 12.25, "symbols": "Ru Al Ru Al Ru Al Ru Al Ru Al Ru Al Ru Al Ru Al Ru Al Ru Al Si Si Si Si Si Si O O O O O O O O O O O O Ru Al Ru Al Ru Al Ru Al Ru Al Ru Al Ru Al Ru Al Ru Al Ru Al Ru Al Ru Al Ru Al Ru Al Ru Al Ru Al Ru Al Ru Al Ru Al Ru Al Ru Al Ru Al Ru Al Ru Al Ru Al Ru Al Ru Al Ru Al Ru Al Ru Al Ru Al Ru Al Ru Al Ru Al Ru Al Ru Al Ru Al Ru Al Ru Al Ru Al Ru Al Ru Al Ru Al Ru Al Ru Al Ru Al Ru Al Ru Al Ru Al Ru Al O O O O O O O O O O O O Si Si Si Si Si Si O O O O O O O O O O O O Si Si Si Si Si Si O O O O O O O O O O O O Si Si Si Si Si Si O O O O O O O O O O O O Si Si Si Si Si Si O O O O O O O O O O O O Ru Ru Ru Al Al Al Al Al Ru Ru Al Ru B", "lowest_form_A": [[2.06, -0.82, 23.58], [3.82, -7.45, 23.64], [2.19, -5.2, 23.88], [3.66, -2.78, 23.63], [5.43, -0.89, 23.56], [6.61, -6.88, 23.72], [4.87, -5.05, 23.5], [6.68, -3.21, 23.64], [8.08, -0.75, 23.67], [9.74, -7.26, 23.38], [8.36, -5.07, 23.51], [9.58, -2.79, 23.76], [11.22, -0.86, 23.61], [12.68, -7.21, 23.81], [11.17, -5.09, 23.8], [12.56, -3.02, 23.34], [14.09, -0.95, 23.8], [0.52, -7.18, 23.4], [14.11, -5.05, 23.71], [0.78, -3.08, 23.68], [0.29, -2.57, 21.15], [5.18, -2.75, 21.06], [10.23, -2.83, 21.06], [2.67, -6.99, 21.08], [7.71, -7.05, 21.05], [12.63, -6.87, 21.21], [1.59, -2.43, 22.08], [6.38, -2.33, 22.07], [11.56, -2.48, 21.91], [3.97, -6.7, 22.0], [8.97, -6.5, 21.9], [13.91, -6.81, 22.22], [4.13, -3.53, 22.04], [9.16, -3.43, 22.13], [14.15, -3.05, 22.34], [6.81, -7.83, 22.19], [11.47, -7.27, 22.32], [1.57, -7.72, 22.04], [2.67, -6.62, 1.05], [4.28, -4.57, 1.31], [2.7, -2.51, 1.18], [4.18, -0.39, 1.15], [5.66, -6.71, 1.18], [7.15, -4.6, 1.16], [5.68, -2.48, 1.14], [7.14, -0.38, 1.26], [8.68, -6.72, 1.1], [10.08, -4.58, 1.25], [8.62, -2.48, 1.18], [10.16, -0.39, 1.2], [11.58, -6.68, 1.19], [13.18, -4.62, 1.29], [11.68, -2.53, 1.11], [13.06, -0.34, 1.28], [14.67, -6.74, 1.2], [1.1, -4.54, 1.32], [14.58, -2.43, 1.15], [1.27, -0.38, 1.26], [2.69, -4.61, 3.33], [4.2, -2.5, 3.31], [2.72, -0.39, 3.3], [4.18, -6.7, 3.3], [5.71, -4.62, 3.34], [7.14, -2.48, 3.3], [5.66, -0.38, 3.31], [7.19, -6.73, 3.29], [8.64, -4.6, 3.29], [10.18, -2.5, 3.27], [8.67, -0.39, 3.32], [10.12, -6.7, 3.31], [11.64, -4.61, 3.32], [13.12, -2.49, 3.31], [11.62, -0.38, 3.32], [13.13, -6.72, 3.31], [14.62, -4.61, 3.37], [1.21, -2.49, 3.31], [14.63, -0.39, 3.3], [1.23, -6.72, 3.32], [2.72, -2.49, 5.47], [4.23, -0.39, 5.42], [2.7, -6.75, 5.45], [4.16, -4.62, 5.41], [5.68, -2.53, 5.44], [7.14, -0.39, 5.41], [5.69, -6.7, 5.45], [7.22, -4.61, 5.43], [8.68, -2.49, 5.38], [10.18, -0.38, 5.42], [8.67, -6.72, 5.42], [10.14, -4.61, 5.4], [11.66, -2.5, 5.41], [13.14, -0.38, 5.4], [11.64, -6.71, 5.42], [13.12, -4.61, 5.43], [14.63, -2.5, 5.41], [1.2, -0.4, 5.38], [14.64, -6.72, 5.44], [1.25, -4.61, 5.45], [2.67, -0.42, 7.56], [4.16, -6.75, 7.52], [2.81, -4.63, 7.67], [4.23, -2.52, 7.56], [5.61, -0.4, 7.65], [7.2, -6.75, 7.53], [5.72, -4.63, 7.58], [7.19, -2.47, 7.44], [8.67, -0.38, 7.5], [10.19, -6.72, 7.56], [8.65, -4.61, 7.6], [10.18, -2.49, 7.46], [11.7, -0.39, 7.53], [13.12, -6.72, 7.54], [11.61, -4.6, 7.54], [13.17, -2.49, 7.53], [14.7, -0.4, 7.54], [1.23, -6.69, 7.54], [14.63, -4.61, 7.51], [1.18, -2.55, 7.51], [2.7, -6.69, 9.8], [4.45, -6.6, 11.99], [2.64, -2.6, 9.64], [4.13, -2.53, 11.63], [5.65, -6.8, 9.61], [7.12, -6.6, 11.55], [5.86, -2.43, 9.69], [11.61, -0.47, 11.74], [8.71, -6.67, 9.74], [10.24, -4.66, 9.67], [7.05, -4.61, 9.69], [10.13, -0.33, 9.47], [11.77, -6.87, 10.04], [13.1, -4.58, 9.46], [11.63, -2.4, 9.8], [13.3, -0.42, 9.55], [14.64, -6.71, 9.66], [1.06, -4.63, 9.58], [14.66, -2.54, 9.83], [7.36, -0.35, 9.62], [1.47, -3.87, 12.92], [7.52, -3.87, 12.87], [12.68, -4.35, 12.71], [4.46, -8.02, 13.08], [10.22, -8.33, 12.8], [0.34, -0.19, 12.85], [2.92, -1.78, 12.9], [7.91, -1.24, 12.97], [12.84, -1.35, 12.84], [6.03, -5.95, 12.89], [10.31, -5.56, 13.11], [-0.06, -6.02, 12.97], [3.62, -0.68, 13.91], [8.98, -0.4, 13.79], [13.99, -0.57, 13.76], [6.55, -4.69, 13.81], [11.43, -4.67, 13.78], [0.82, -4.98, 13.9], [-0.12, -4.14, 14.91], [5.27, -3.85, 14.37], [10.77, -3.31, 14.33], [2.48, -8.33, 14.75], [8.19, -7.54, 14.33], [13.11, -7.79, 14.38], [4.61, -1.41, 14.96], [9.67, -1.11, 15.07], [-0.42, -1.54, 14.93], [7.32, -5.25, 15.13], [12.13, -5.43, 15.03], [1.93, -5.77, 14.78], [0.1, -2.8, 15.78], [5.15, -2.79, 15.59], [10.28, -2.49, 15.64], [2.51, -7.0, 15.67], [7.79, -6.7, 15.66], [12.7, -6.81, 15.61], [1.64, -2.61, 16.22], [6.59, -2.58, 16.29], [11.6, -2.26, 16.54], [4.01, -6.72, 16.19], [9.09, -6.57, 16.59], [14.03, -6.51, 16.46], [4.11, -3.33, 16.71], [9.15, -3.22, 16.53], [14.13, -2.94, 17.1], [6.57, -7.37, 16.49], [11.59, -7.49, 16.56], [1.57, -7.29, 16.94], [2.69, -3.0, 17.4], [7.75, -3.04, 17.33], [12.62, -2.85, 17.64], [5.16, -7.13, 17.26], [10.27, -7.25, 17.45], [0.11, -7.07, 17.59], [2.17, -4.32, 18.17], [7.38, -4.42, 18.08], [12.2, -4.34, 18.08], [4.78, -8.51, 18.02], [9.83, -8.68, 18.04], [14.45, -8.48, 18.15], [2.82, -1.77, 18.44], [7.88, -1.89, 18.47], [12.66, -1.86, 18.91], [5.28, -5.94, 18.35], [10.57, -6.28, 18.71], [0.21, -6.0, 18.79], [3.8, -0.7, 19.16], [8.85, -0.83, 19.18], [13.64, -0.68, 19.39], [6.3, -4.98, 19.16], [11.36, -5.01, 19.28], [1.24, -4.89, 19.37], [0.38, -3.69, 20.01], [5.54, -3.72, 19.82], [10.37, -3.9, 19.86], [2.93, -7.94, 19.8], [8.0, -8.06, 19.82], [12.72, -8.0, 20.08], [4.61, -1.41, 20.36], [9.71, -1.47, 20.37], [-0.21, -1.2, 20.48], [6.99, -5.79, 20.36], [12.34, -5.47, 20.49], [2.12, -5.57, 20.53], [8.71, -2.56, 9.58], [3.93, -0.42, 9.78], [1.35, -0.42, 9.7], [13.39, -5.89, 11.76], [10.07, -6.68, 11.82], [0.88, -7.25, 11.79], [13.14, -2.83, 11.73], [7.59, -2.51, 11.8], [2.72, -4.9, 11.46], [5.66, -0.54, 11.46], [1.38, -2.38, 11.84], [4.53, -4.57, 9.82], [10.06, -2.46, 10.93]], "top_of_the_easiest_route_A": [[2.06, -0.82, 23.58], [3.82, -7.45, 23.64], [2.19, -5.2, 23.88], [3.66, -2.78, 23.63], [5.43, -0.89, 23.56], [6.61, -6.88, 23.72], [4.87, -5.05, 23.5], [6.68, -3.21, 23.64], [8.08, -0.75, 23.67], [9.74, -7.26, 23.38], [8.36, -5.07, 23.51], [9.58, -2.79, 23.76], [11.22, -0.86, 23.61], [12.68, -7.21, 23.81], [11.17, -5.09, 23.8], [12.56, -3.02, 23.34], [14.09, -0.95, 23.8], [0.52, -7.18, 23.4], [14.11, -5.05, 23.71], [0.78, -3.08, 23.68], [0.29, -2.57, 21.15], [5.18, -2.75, 21.06], [10.23, -2.83, 21.06], [2.67, -6.99, 21.08], [7.71, -7.05, 21.05], [12.63, -6.87, 21.21], [1.59, -2.43, 22.08], [6.38, -2.33, 22.07], [11.56, -2.48, 21.91], [3.97, -6.7, 22.0], [8.97, -6.5, 21.9], [13.91, -6.81, 22.22], [4.13, -3.53, 22.04], [9.16, -3.43, 22.13], [14.15, -3.05, 22.34], [6.81, -7.83, 22.19], [11.47, -7.27, 22.32], [1.57, -7.72, 22.04], [2.67, -6.62, 1.05], [4.28, -4.56, 1.31], [2.7, -2.51, 1.18], [4.18, -0.38, 1.16], [5.66, -6.71, 1.18], [7.15, -4.59, 1.16], [5.68, -2.47, 1.14], [7.14, -0.37, 1.25], [8.68, -6.72, 1.1], [10.08, -4.56, 1.24], [8.62, -2.47, 1.18], [10.16, -0.38, 1.19], [11.58, -6.67, 1.18], [13.18, -4.61, 1.29], [11.68, -2.52, 1.11], [13.05, -0.33, 1.27], [14.68, -6.73, 1.19], [1.1, -4.54, 1.32], [14.58, -2.42, 1.14], [1.27, -0.37, 1.26], [2.69, -4.59, 3.33], [4.2, -2.49, 3.32], [2.72, -0.38, 3.31], [4.17, -6.69, 3.31], [5.7, -4.6, 3.33], [7.13, -2.47, 3.31], [5.67, -0.36, 3.3], [7.19, -6.71, 3.28], [8.64, -4.57, 3.28], [10.18, -2.48, 3.26], [8.67, -0.38, 3.31], [10.12, -6.68, 3.3], [11.64, -4.6, 3.3], [13.12, -2.48, 3.3], [11.62, -0.36, 3.31], [13.14, -6.7, 3.3], [14.62, -4.59, 3.37], [1.2, -2.48, 3.31], [14.63, -0.37, 3.28], [1.23, -6.71, 3.32], [2.71, -2.47, 5.47], [4.25, -0.37, 5.4], [2.69, -6.74, 5.47], [4.14, -4.61, 5.4], [5.68, -2.51, 5.48], [7.16, -0.36, 5.4], [5.68, -6.68, 5.45], [7.23, -4.58, 5.38], [8.68, -2.46, 5.39], [10.16, -0.35, 5.43], [8.68, -6.68, 5.41], [10.16, -4.57, 5.36], [11.65, -2.46, 5.4], [13.15, -0.36, 5.37], [11.64, -6.68, 5.39], [13.12, -4.58, 5.43], [14.62, -2.48, 5.42], [1.16, -0.38, 5.35], [14.64, -6.69, 5.44], [1.25, -4.59, 5.45], [2.65, -0.41, 7.46], [4.16, -6.73, 7.54], [2.77, -4.61, 7.71], [4.2, -2.5, 7.59], [5.66, -0.41, 7.66], [7.23, -6.7, 7.49], [5.7, -4.58, 7.48], [7.24, -2.42, 7.48], [8.66, -0.32, 7.52], [10.2, -6.66, 7.53], [8.68, -4.55, 7.52], [10.19, -2.42, 7.48], [11.74, -0.34, 7.48], [13.12, -6.66, 7.49], [11.6, -4.55, 7.49], [13.16, -2.46, 7.55], [14.68, -0.36, 7.58], [1.24, -6.67, 7.58], [14.65, -4.6, 7.52], [1.14, -2.52, 7.5], [2.83, -6.69, 10.09], [4.36, -6.47, 12.35], [2.5, -2.58, 9.68], [4.01, -2.34, 11.64], [5.73, -6.54, 9.52], [7.29, -5.77, 11.55], [5.9, -2.23, 9.8], [10.24, -1.72, 11.5], [8.7, -6.55, 9.72], [10.2, -4.53, 9.65], [7.08, -4.35, 9.52], [10.23, -0.19, 9.4], [11.77, -6.64, 9.78], [13.1, -4.49, 9.45], [11.64, -2.39, 9.7], [13.17, -0.39, 9.68], [14.58, -6.72, 9.68], [1.03, -4.66, 9.65], [14.65, -2.47, 9.81], [7.37, -0.17, 9.79], [1.41, -3.76, 12.9], [7.6, -4.17, 12.76], [12.61, -4.47, 12.66], [4.46, -7.93, 13.41], [9.9, -8.7, 12.62], [0.37, -0.41, 12.79], [2.86, -1.64, 12.95], [7.62, -1.5, 13.18], [13.04, -1.78, 13.15], [6.01, -5.93, 12.93], [10.41, -5.94, 13.12], [0.01, -6.04, 12.97], [3.55, -0.65, 14.06], [8.78, -0.58, 13.82], [14.03, -0.74, 13.83], [6.58, -4.73, 13.9], [11.41, -4.87, 13.75], [0.84, -4.92, 13.88], [-0.12, -4.1, 14.9], [5.4, -3.79, 14.42], [10.61, -3.56, 14.27], [2.39, -8.31, 14.88], [8.1, -7.68, 14.38], [13.18, -7.87, 14.33], [4.51, -1.44, 15.1], [9.62, -1.27, 15.02], [-0.19, -1.41, 15.13], [7.39, -5.3, 15.16], [12.17, -5.52, 15.02], [1.96, -5.71, 14.77], [0.18, -2.8, 15.83], [5.2, -2.77, 15.68], [10.28, -2.64, 15.58], [2.5, -6.93, 15.71], [7.81, -6.78, 15.69], [12.76, -6.91, 15.57], [1.74, -2.74, 16.24], [6.65, -2.54, 16.33], [11.67, -2.39, 16.39], [4.03, -6.68, 16.18], [9.15, -6.66, 16.55], [14.08, -6.56, 16.42], [4.21, -3.4, 16.8], [9.2, -3.3, 16.59], [14.19, -2.98, 17.14], [6.58, -7.37, 16.55], [11.66, -7.58, 16.55], [1.62, -7.15, 17.04], [2.76, -3.06, 17.45], [7.79, -3.05, 17.37], [12.65, -2.87, 17.58], [5.15, -7.12, 17.28], [10.34, -7.3, 17.44], [0.12, -7.04, 17.61], [2.23, -4.37, 18.24], [7.37, -4.44, 18.09], [12.23, -4.33, 18.09], [4.76, -8.51, 18.02], [9.88, -8.71, 18.05], [14.51, -8.46, 18.18], [2.84, -1.8, 18.45], [7.92, -1.91, 18.51], [12.63, -1.8, 18.8], [5.26, -5.95, 18.38], [10.61, -6.28, 18.66], [0.15, -5.95, 18.8], [3.79, -0.7, 19.17], [8.88, -0.82, 19.2], [13.63, -0.67, 19.37], [6.29, -4.98, 19.17], [11.37, -5.0, 19.27], [1.23, -4.9, 19.39], [0.39, -3.68, 20.0], [5.54, -3.72, 19.82], [10.36, -3.9, 19.85], [2.93, -7.94, 19.8], [8.02, -8.04, 19.81], [12.72, -7.99, 20.07], [4.62, -1.4, 20.36], [9.72, -1.45, 20.41], [-0.26, -1.22, 20.48], [6.98, -5.78, 20.38], [12.33, -5.46, 20.5], [2.09, -5.58, 20.56], [8.76, -2.36, 9.66], [3.96, -0.5, 9.59], [1.35, -0.34, 9.62], [13.41, -5.87, 11.72], [10.15, -6.94, 11.71], [0.83, -7.33, 11.8], [12.98, -2.79, 11.73], [7.56, -2.64, 11.77], [2.79, -4.68, 11.49], [5.76, -0.71, 11.9], [1.24, -2.12, 11.96], [4.51, -4.35, 9.78], [4.99, 0.64, 10.78]]}, "notes_on_the_results": {"doubts": ["For B as an interstitial, at the interface: its route along [001] passes a form with an atom on another element's site, and such routes weren't sought systematically.", "For B as an interstitial, at the interface: its lowest form also has Al and O of the clean cell over 0.7 Å from any site, as when the guest pushes an atom aside or takes its place, or the other material flexes. The relaxed hops of its routes don't pass that form, so its barriers assume equilibrium between the forms, and leaving it may take more.", "For B as an interstitial, at the interface: in r²SCAN, the cell without the defect is magnetic, which may be an artefact.", "For B as an interstitial, at the interface: the final single point at its lowest form is magnetic, which lowers it by 0.14 eV in r²SCAN, and it wasn't relaxed in that state.", "For B as an interstitial, at the interface: the final single point at its highest point along [001] is magnetic, which lowers it by 0.12 eV in r²SCAN, and it wasn't relaxed in that state.", "For B as an interstitial, at the interface: the final single point at its highest point along [1-10] is magnetic, which lowers it by 0.09 eV in r²SCAN, and it wasn't relaxed in that state."]}, "run_times": ["search for forms and paths on the learned potential PET-MAD (235 atoms): 12,783 s on 16 vCPUs (Intel Xeon).", "r²SCAN relaxations of forms, paths and saddles in the DFT code, 20 runs (235 atoms): 39 to 322 s each on one H100.", "force constants on the learned potential PET-MAD, from which DFT's optimiser starts, 17 runs (235 atoms): 85 to 730 s each on 8 vCPUs (AMD EPYC, Intel Xeon).", "search for forms and paths on the learned potential PET-MAD, 16 runs (129 to 235 atoms): 2 to 4,486 s each on 8 vCPUs (AMD EPYC, Intel Xeon).", "r²SCAN single point, with a search for lower electronic states, in the DFT code, 27 runs (129 to 235 atoms): 36 to 279 s each on one H100.", "PBEsol stresses of the perfect crystal, for its lattice, in the DFT code (2 atoms): 5 s on 16 vCPUs (AMD EPYC).", "PBEsol single point, with a search for lower electronic states, in the DFT code, 6 runs (129 to 235 atoms): 21 to 38 s each on one H100.", "RPBE stresses of the perfect crystal, for its lattice, in the DFT code (2 atoms): 5 s on 16 vCPUs (AMD EPYC).", "RPBE single point, with a search for lower electronic states, in the DFT code, 6 runs (129 to 235 atoms): 22 to 60 s each on one H100.", "r²SCAN relaxations of forms, paths and saddles in the DFT code, 2 runs (129 atoms): 408 to 596 s each on 8 vCPUs (AMD EPYC 9755).", "r²SCAN single point, with a search for lower electronic states, in the DFT code (128 atoms): 397 s on 16 vCPUs (AMD EPYC).", "PBEsol single point, with a search for lower electronic states, in the DFT code (128 atoms): 121 s on 16 vCPUs (AMD EPYC).", "RPBE single point, with a search for lower electronic states, in the DFT code (128 atoms): 146 s on 16 vCPUs (AMD EPYC)."]}